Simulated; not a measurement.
{"formula": "RbCdAs", "space_group": "P6_3/mmc", "property": "spin–orbit splittings at the band edges", "method": {"name": "r²SCAN with spin–orbit coupling", "program": "dft", "known_error": "In our tests on 11 semiconductors with no atom heavier than tellurium, r²SCAN's split-off energies were typically 5% under the measured ones (in Carrier and Wei, arXiv:cond-mat/0403409), while its gaps are usually too narrow, and its spin splittings have had only one test against measurement (Sakano et al., arXiv:1205.3005)."}, "notes": ["The bands, and so the gap, were made self-consistent with spin–orbit coupling, with no atom moved.", "The crystal has an inversion, which with time reversal keeps every level twofold, so no band's spins are split."], "caution": "Some of these results are doubtful; see the notes after them.", "structure": {"cell": {"a": 4.541, "c": 10.568}, "sites": [["Rb", "2a", 0, 0, 0], ["Cd", "2c", "1/3", "2/3", 0.25], ["As", "2d", "1/3", "2/3", 0.75]], "relaxed_in": "r²SCAN+rVV10", "starting_structure": "a calculated one from the Alexandria database"}, "values": {"r²SCAN_gap_without_the_coupling_eV": 0.21, "r²SCAN_gap_with_the_coupling_eV": 0.13, "valence_top_at": "Γ", "conduction_bottom_at": "Γ", "valence_spin_splitting_meV": 0, "valence_spin_splitting_coefficient_α_eV_Å": 0, "conduction_spin_splitting_meV": 0, "conduction_spin_splitting_coefficient_α_eV_Å": 0}, "ground_state": {"method": "r²SCAN+rVV10", "program": "dft", "energy_above_hull_meV_per_atom": 29, "magnetic_order": "none"}, "notes_on_the_results": {"notes": ["In so narrow a gap the coupling may have inverted the bands, which this calculation doesn't check.", "Without the coupling, neither edge is a threefold level that lies clear of the other bands, so no split-off energy is given.", "The remaining notes are on the crystal's structure and ground state.", "The crystal lies 29 meV per atom above another structure of this formula, one built by analogy with a form of KCdAs, in space group P4/nmm.", "In r²SCAN+rVV10, a gap as narrow as this crystal's is often half the real one, or less."]}, "run_times": {"this_property": ["r²SCAN single point, 2 runs (6 atoms): 4 s (75 k-points) and 8 s (256 k-points) on 4 vCPUs (Intel Xeon).", "r²SCAN single point with band energies, 2 runs (6 atoms, 147 k-points): 9 s (bands at 3 k-points) and 14 s (bands at 71 k-points) on 4 vCPUs (Intel Xeon).", "r²SCAN+SOC single point with band energies (6 atoms, 108 k-points, with a search for the band edges over many further k-points): 7 s on 16 vCPUs (Intel Xeon).", "Together these used 4.2 vCPU-minutes."]}}